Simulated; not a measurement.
{"formula": "CaAuSb", "space_group": "P6_3mc", "property": "band gap", "method": {"name": "HSE06, without phonons or spin–orbit coupling, but for the values that name the coupling", "program": "dft", "known_error": "In our tests HSE06 closed several narrow gaps, of up to 0.3 eV, and an optical one of 0.75 eV. A zero can also be false where the real crystal has a lower symmetry."}, "values": {"band_gap_eV": 0.0, "band_gap_with_spin_orbit_eV": 0.0}, "structure": {"cell": {"a": 4.652, "c": 8.045}, "sites": [["Ca", "2a", 0, 0, 0], ["Au", "2b", "1/3", "2/3", 0.2132], ["Sb", "2b", "1/3", "2/3", 0.7688]], "relaxed_in": "r²SCAN", "starting_structure": "a calculated one from the Materials Cloud three-dimensional crystals database, as copied in the data set Massive Atomic Diversity"}, "ground_state": {"method": "r²SCAN", "program": "dft", "energy_above_hull_meV_per_atom": 0, "band_gap_eV": 0.0, "band_gap_with_spin_orbit_eV": 0.0, "magnetic_order": "none"}, "notes_on_the_results": {"notes": ["The valence and conduction bands overlap, by at least 0.21 eV.", "When HSE06 is made self-consistent with spin–orbit coupling, any gap is still under 0.05 eV."]}, "run_times": {"this_property": ["HSE06 single point with band energies (6 atoms, 144 k-points, bands at 5 k-points): 78 s on 16 vCPUs (AMD EPYC).", "HSE06+SOC single point with band energies, 3 runs (6 atoms, 144 k-points): from 4.5 min (bands at 1 k-point) to 6.2 min (bands at 5 k-points) on 16 vCPUs, summing to 16 min.", "Together these used 4.7 vCPU-hours."]}}